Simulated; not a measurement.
{"formula": "Mg5SeS4", "space_group": "I4/mmm", "property": "point defect", "of": {"defect": "interstitial H"}, "method": {"name": "r²SCAN supercell at one k-point, searched from several starting structures in PBEsol, corrected for its size, and set against HSE06's band edges", "program": "VASP 6.6.1, with our DFT code for the band edges and the permittivity, and pydefect 0.10.1 for the correction", "known_error": "This sort of defect wasn't checked systematically, but donors' levels deeper than 0.1 eV were 0.4 eV from measured ones on average, and anion vacancies' 0.6 eV; formation energies were 0.5 eV off for Schottky and Frenkel pairs, nearly all in halides, and a like calculation of neutral oxygen vacancies was 0.8 eV off."}, "notes": ["Charges from +1 to −1 were calculated, in a supercell of 90 atoms whose images lie 11.2 Å apart. There, at one mean-value k-point, away from Γ, VASP relaxed 13 defect structures with PBEsol, and then, with r²SCAN, the best at each charge that the defect held. A relaxation stops, often at its first step in the second functional, once it is predicted to gain under 4 meV more in the first or 8 meV in the second, and that gain is counted. One that runs out of steps may have up to 50 meV left. The size correction (after Kumagai and Oba) uses a static permittivity of 15.5 to 15.9 by axis.", "Aligned by the mean electrostatic potential, HSE06's valence-band top lies 0.40 eV below r²SCAN's, and its conduction-band bottom 0.07 eV below r²SCAN's, whose gap is 3.19 eV with the supercell's settings. Unless it is said below, a deep level stays put while those edges move, so its depth changes by that edge's shift.", "H₂ is taken as no richer than at 1000 K and 1 bar, and all else is at 0 K. Steam and hydrogen's other gaseous compounds are counted only as solids at 0 K, so in a crystal that hydrogen reduces easily the true formation energy is higher.", "Only its likeliest places were calculated, so a lower one may have been missed. Only the nearest neighbours are listed, so longer bonds may be left out. HSE06 often makes so wide a gap too narrow, by a few tenths of an eV or, in the widest, by over 2 eV, so levels may lie further from one edge or both than is given, and one just inside the true gap may be missed. The edges' error also passes into the formation energies of charged states, and of those with a shallow or localised carrier.", "The remaining notes are on the crystal's structure and ground state.", "The gap in r²SCAN is typically 20 to 30% too narrow, by our tests."], "caution": "Some of these results are doubtful; see the notes after them.", "values": {"host_band_gap_eV": 3.51, "stable_charges": null, "transition_levels": [{"charges": "+1/0", "above_valence_band_eV": null, "below_conduction_band_eV": null}, {"charges": "0/-1", "above_valence_band_eV": null, "below_conduction_band_eV": null}], "formation_energy_with_fermi_level_at_valence_band_top_eV": {"+1": 0.19, "0": null, "-1": 5.66}, "formation_energy_with_fermi_level_in_mid_gap_eV": null, "growth_for_these_energies": {"favours_the_defect": "most", "chemical_potentials_from_elements_at_0_K_eV": {"H": -0.71}, "in_equilibrium_with": ["H₂ gas at 1000 K and 1 bar"]}, "unpaired_electrons": {"+1": 0, "0": 1, "-1": 0}}, "structure": {"cell": {"a": 3.722, "c": 26.274}, "sites": [["Mg", "2a", 0, 0, 0], ["Mg", "4e", 0, 0, 0.2003], ["Mg", "4e", 0, 0, 0.3964], ["Se", "2b", 0, 0, 0.5], ["S", "4e", 0, 0, 0.1018], ["S", "4e", 0, 0, 0.2989]], "relaxed_in": "r²SCAN", "starting_structure": "a calculated one from the Alexandria database"}, "ground_state": {"method": "r²SCAN", "program": "our DFT code", "energy_above_hull_meV_per_atom": 13, "magnetic_order": "none"}, "notes_on_the_results": {"notes": ["The charges' crossing (+1/−1) lies 2.73 eV above the valence-band top.", "At a charge of +1, it has 1 S at 1.39 Å. At a charge of −1, it has 4 Mg at 2.00 to 2.04 Å. At a charge of 0 the defect has the localised electron. 30% of its orbital is on one S, with 26% on one H and 8% on one Mg nearby. The S's bond to H, of 1.39 Å, lengthens by 0.21 Å, and its 5 bonds to Mg, of 2.66 to 2.95 Å, shorten by between 0.06 and 0.30 Å. The S moves 0.34 Å relative to those neighbours.", "The following capture's numbers are only for information, and aren't settled, since the energy of one of its two charges isn't. At a charge of 0 the defect can capture a hole from the valence-band top, which frees 2.48 eV. The atoms then move, by 2.8 amu^½ Å in mass-weighted distance, and give 1.48 eV to phonons, so the emission peaks at 1.00 eV. Of that relaxation, 0.21 eV is the correction for the cell's size, mostly for the ions' polarisation beyond it. The motion and its forces are only those within the cell. By the forces that set off that motion, the phonons' mean energy is 163 meV, and so the Huang–Rhys factor is 9.1. That makes the band 1.16 eV wide at half its height in the cold, and 1.16 eV at 300 K. The two states' parabolas cross 0.17 eV up, which is the classical barrier to capture without light. Any error in HSE06's gap passes into these energies.", "At a charge of 0 the electron is loosely trapped. In our tests such ones came out up to 1.1 eV deeper than in HSE06, so that charge's energy and levels aren't settled. That charge may be the lowest in mid-gap, so the energy there isn't settled.", "These numbers aren't settled, and are only for information. The charges that came out stable are +1, 0 and −1. With the Fermi level at the valence-band top, the formation energy came out at 2.67 eV at a charge of 0. A localised carrier's energy is from an orbital of the distorted cell without it, and moves with its band edge from r²SCAN to HSE06. Counted from the valence-band top, the runs put the level (+1/0) at 2.48 eV and the level (0/−1) at 2.99 eV. In mid-gap the formation energy came out at 1.95 eV."]}, "run_times": {"this_property": ["Our DFT code, r²SCAN single point (10 atoms, 49 k-points): 6 s on 4 vCPUs (AMD EPYC).", "Our DFT code, HSE06 single point with band energies (10 atoms, 25 k-points, bands at 4 k-points): 22 s on 16 vCPUs (AMD EPYC).", "Our DFT code, r²SCAN single point with band energies (10 atoms, 144 k-points, bands at 4 k-points): 6 s on 4 vCPUs (AMD EPYC).", "Our DFT code, r²SCAN DFPT Γ-point phonons, permittivity and Born charges with their ground state (10 atoms, 49 k-points, further k-points of its own for the field's response): 23 s on 16 vCPUs (Intel Xeon).", "pydefect, finite-size charge corrections, 20 runs: 2 to 5 s each on 4 vCPUs (AMD EPYC), summing to 61 s.", "Its runs, timed or not, include those on the perfect crystal, and any on an element, but not those behind its hull of competing phases."]}}